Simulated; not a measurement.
{"formula": "WB3", "space_group": "R-3m", "property": "optical response and colour of a metal", "method": {"name": "r²SCAN", "program": "dft", "known_error": "In our tests on 21 metals, its reflectance near 633 nm missed the measured one by 4 percentage points in the median, but by 19 to 28 in copper, TiN and AuAl₂, and in an earlier test by 38 in VN."}, "notes": ["The spectrum is that of independent particles, without local fields or spin–orbit coupling. The free electrons' damping isn't calculated, but taken as 0.1 eV. The transitions between bands are smeared by 0.1 eV, and their lifetimes, which would smooth peaks and dips, are left out.", "A reflectance is a flat surface's at normal incidence, and the colour is that of its mirror reflection in daylight. They and ε are means over polarisations. The film is free-standing and has that mean ε, and the sunlight is AM1.5G. The sphere is far smaller than the wavelength, and a value for a range is a mean over photon energy. The dip is the lowest clear local minimum from 390 to 750 nm, and its place is only rough.", "The lowest plasmon is taken as the first energy at which ε₁ rises through zero with an ε₂ under 2, or under 5 if that zero is sharp."], "structure": {"cell": {"a": 5.197, "c": 9.378}, "sites": [["W", "6c", 0, 0, 0.166], ["B", "18f", 0.3351, 0, 0]], "relaxed_in": "r²SCAN", "starting_structure": "a calculated one from the Open Quantum Materials Database"}, "values": {"unscreened_plasma_energy_of_free_electrons_eV": 3.24, "least_unscreened_plasma_energy_over_polarisations_eV": 3.15, "polarisation_of_plasmon_and_onset": "none, as they are those of the mean ε", "lowest_plasmon_eV": null, "interband_onset_eV": null, "reflectance_percent": {"450 nm": 44, "550 nm": 41, "633 nm": 41, "650 nm": 40}, "permittivity_at_633_nm": {"ε1": 13, "ε2": 12}, "dip_in_reflectance": {"wavelength_nm": 730, "reflectance_percent": 39}, "interband_ε2": {"0.5 eV": 27, "0.75 eV": 17, "1 eV": 13, "1.25 eV": 12, "1.5 eV": 12, "2 eV": 12, "3 eV": 19, "5 eV": 11}, "colour_CIELAB": {"L*": 70, "a*": 2, "b*": -3, "C*": 4}, "sunlight_absorbed_by_an_opaque_piece_percent": 55, "daylight_through_a_10_nm_film_percent": 31, "width_of_hyperbolic_range_eV": 0.0, "absorption_of_a_small_sphere_in_water_um2_per_um3": {"400 to 700 nm": 7.1, "700 to 1350 nm": 5.9}, "mean_interband_ε2_from_800_to_2500_nm": 15}, "ground_state": {"method": "r²SCAN", "program": "dft", "energy_above_hull_meV_per_atom": 0, "magnetic_order": "none"}, "notes_on_the_results": {"notes": ["The free electrons' plasma energy is 3.24 eV (3.1 across c and 3.4 along c). The mean ε₁ first rises through zero at 0.86 eV, but with an ε₂ of 17 that is too damped to count as a plasmon. The mean ε has no plasmon up to 24 eV.", "Up to 8 eV, the mean ε₂ of the transitions between bands has local peaks of 22 at 3.2 eV and 10 at 6.5 eV. It is already over 1 at 0.3 eV, the lowest energy that is looked at, so no onset is given.", "At 633 nm, depending on the polarisation, it reflects 38% across c and 47% along c, a contrast of 9 points.", "The absorption of a small sphere of it in water has no strong, clear peak between 0.5 and 5 eV, but rises to 42 μm² per μm³ by 5 eV. The sphere's plasmon needs ε₁ near −3.5 and a small ε₂.", "From 6.38 eV to 7.91 eV, ε₁ is negative for one polarisation and positive for another, and that is the widest of several such stretches. But to count as hyperbolic it has to be larger in size than ε₂ in both, and no such range is 0.05 eV wide. Within that stretch it comes nearest at 6.59 eV, where ε is 2.2 + 10i across c and −2.4 + 11i along c."]}, "run_times": {"this_property": ["r²SCAN single point with independent-particle optics (8 atoms, 10×10×10 k-mesh, 37 empty bands): 8.5 min on 4 vCPUs (AMD EPYC)."]}}